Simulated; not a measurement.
{"material": "amorphous SiO₂/largely crystalline HfO₂ with an oxide layer of 50% Ga and 50% Mo", "family": "dipole layers between amorphous silica and largely crystalline hafnia", "design": {"dopant": "Ga", "codopant": "Mo", "share": 50}, "added_cations_1e14_per_cm2": {"Ga": 3.63, "Mo": 3.63}, "method": "Learned potentials made this structure. NEP89 quenched the two films, and PET-MAD relaxed them, and then, with every mass set to 25 u, melted the middle of the stack at 5000 K, held it at 3200 K for 4.5 ps, cooled it to 1400 K in 9 ps and then to 100 K, and relaxed it. r²SCAN at 500 eV (PAW, Γ point, dipole correction) then relaxed it for up to 12 steps, towards 0.12 eV/Å. Atoms tagged 0 stayed where the potentials put them, and those tagged 2 moved as one body. The undoped stacks' and crystalline oxides' values were calculated beforehand in the DFT code, with the same PAW files. A threshold shift is the vacuum step of a blank, which is the same stack with a layer of HfO₂, less this stack's.", "check_against_measurements": "This method missed its check: for six elements, differences between mean shifts were 0.32 V off, where 0.25 was allowed and predicting no change gives 0.44. That supports a large change's direction, and not its size. The other quantities are unchecked. No measured shift was compared for Ga. No measured shift was compared for Mo.", "limits": "There is no silicon channel, gate metal or fixed charge, and the layer was put at the interface by hand. The potentials have no explicit long-range electrostatics. PET-MAD's energies favour large dipoles more than r²SCAN's do, so it probably exaggerates differences between layers. The slab's free faces can set its gap. The melt's height is fixed by an assumed volume for each oxide, which the added thickness mostly repeats.", "note": "This is one small glass. Its step scatters from glass to glass by 0.6 to 1.2 V, depending on the layer, so only the mean of many is a prediction. A state's shares are as the DFT code divides it among the atoms, and another division would give other shares.", "zero_of_the_shifts": "The blank only adds HfO₂ to HfO₂, which should shift nothing, yet its vacuum step lies 0.26 ± 0.05 V from that of the stack with no layer, for an unknown cause. So the zero of these shifts is unsure by about that much, and those from the blank were mostly more negative than the measured ones.", "threshold_shift_of_all_cells_V": {"mean": -0.004, "standard_error": 0.075, "cells": 128, "mean_from_the_stack_with_no_layer": 0.261}, "r2SCAN": {"vacuum_step_hafnia_less_silica_eV": -1.727, "slab_gap_eV": 2.474, "highest_filled_state_shares": {"O": 0.93, "Si": 0.0, "Hf": 0.05, "Ga": 0.0, "Mo": 0.01}, "lowest_empty_state_shares": {"O": 0.39, "Si": 0.0, "Hf": 0.03, "Ga": 0.01, "Mo": 0.57}, "threshold_shift_V": 0.437, "largest_force_left_eV_per_angstrom": 0.088, "dopants": {"Ga": {"effective_coordination_number": 4.05, "oxygen_bond_angstrom": 1.875, "share_of_its_oxygens_on_Si": 0.13, "share_of_its_oxygens_on_Hf": 0.67}, "Mo": {"effective_coordination_number": 4.21, "oxygen_bond_angstrom": 1.796, "share_of_its_oxygens_on_Si": 0.18, "share_of_its_oxygens_on_Hf": 0.47}}, "Si_O_Si_bridges": 45, "oxygens_on_one_Si": 6, "O_O_bonds": 0}, "structure_from_the_learned_potentials": {"cell_angstrom": [10.5, 10.5, 30.0], "elements": "O O O Si O Si Si Si Si O O O Si O O Si O O Si O Si O O Si O Si O Si O Si O O O O O Si O O Si O Si O O O O O O Si O O O O O O O Si O Si Si Si Si O Si O O O O O Si O O O O Hf O Hf Hf O O O O O O O O O Hf Hf O O O Hf O Hf O O O O Hf O Hf O O O Hf O Hf Hf O O O O Hf Hf Hf O Hf Hf O Hf O O O Hf Hf Hf O O O Hf O Hf O O O O O O O O Hf O O O O O Ga O O Mo O O O O O Mo O O Ga Mo Mo O O O Ga O O Ga O O", "tags": "10100111100101111100001100001000111111010101001000010001111010110101010022122122122221112121112222212211211121221221111211112212122111212111122211111111111111111111111111", "positions_angstrom": [[3.518, 8.391, 13.253], [8.64, 5.703, 7.689], [2.238, 9.762, 9.118], [5.654, 4.928, 6.88], [6.681, 10.021, 8.989], [6.16, 1.042, 9.239], [0.465, 6.103, 14.296], [1.102, 6.411, 11.439], [1.535, 4.755, 9.397], [6.353, 4.644, 8.326], [8.553, 8.902, 7.571], [10.093, 5.738, 11.528], [1.719, 0.686, 8.67], [8.139, 3.584, 12.179], [7.575, 6.178, 11.944], [9.064, 10.123, 11.777], [4.78, 1.026, 10.058], [0.733, 2.496, 12.514], [2.967, 1.622, 6.101], [2.766, 3.223, 5.79], [8.082, 9.222, 9.068], [2.188, 3.916, 8.159], [7.646, 7.861, 9.903], [1.535, 2.471, 11.155], [8.873, 7.211, 5.542], [7.969, 4.474, 8.536], [9.904, 9.843, 5.53], [2.728, 4.519, 6.744], [1.292, 7.815, 10.618], [0.227, 0.651, 6.071], [0.451, 7.987, 6.912], [4.494, 1.259, 5.608], [10.099, 4.761, 14.484], [9.09, 10.01, 10.113], [8.478, 4.587, 9.987], [2.519, 8.297, 9.599], [1.341, 1.276, 10.096], [5.892, 8.241, 11.995], [8.563, 2.838, 6.148], [3.152, 2.421, 11.552], [8.208, 5.837, 6.119], [7.202, 1.998, 10.071], [2.876, 1.287, 7.695], [5.771, 2.234, 12.226], [8.455, 3.114, 7.762], [5.592, 3.574, 6.014], [1.391, 6.474, 13.023], [9.53, 8.482, 6.358], [0.432, 0.506, 7.687], [6.58, 5.996, 6.071], [1.726, 0.815, 5.409], [2.261, 5.506, 10.672], [4.114, 5.325, 7.005], [0.811, 6.047, 8.698], [7.326, 1.817, 5.733], [7.35, 7.728, 11.509], [4.338, 10.488, 12.277], [4.468, 1.47, 11.576], [4.416, 8.873, 11.95], [1.43, 6.865, 7.446], [7.338, 2.233, 11.701], [1.761, 5.754, 6.295], [8.624, 5.013, 11.511], [0.795, 3.62, 10.239], [8.563, 4.352, 5.463], [10.438, 10.263, 12.577], [5.712, 1.647, 7.847], [3.838, 8.338, 10.54], [5.797, 2.002, 6.276], [8.386, 8.716, 12.279], [2.737, 7.598, 8.076], [9.898, 2.016, 5.767], [8.174, 3.017, 22.778], [9.648, 10.016, 24.162], [7.038, 7.302, 14.994], [9.65, 3.016, 24.162], [1.811, 8.266, 23.059], [6.868, 8.369, 20.922], [0.444, 4.764, 24.53], [2.924, 6.516, 22.774], [6.301, 1.093, 16.313], [5.645, 6.518, 22.58], [8.503, 1.267, 24.591], [3.252, 4.766, 24.588], [8.172, 6.519, 22.778], [9.194, 9.969, 18.932], [5.436, 2.813, 20.375], [2.844, 1.063, 19.343], [0.443, 8.266, 24.533], [4.316, 1.091, 20.76], [5.644, 10.016, 22.581], [5.541, 9.98, 20.441], [1.067, 4.771, 20.846], [0.148, 6.588, 20.531], [0.397, 3.015, 22.574], [5.692, 1.265, 24.537], [2.926, 3.016, 22.774], [8.503, 8.268, 24.591], [4.398, 3.015, 24.164], [4.47, 3.6, 16.375], [7.061, 1.267, 23.066], [3.25, 1.267, 24.588], [3.89, 2.979, 19.142], [2.638, 4.846, 17.902], [7.063, 4.767, 23.064], [1.61, 1.284, 20.962], [2.867, 8.169, 19.301], [0.134, 9.958, 20.437], [0.395, 10.015, 22.575], [6.478, 4.711, 20.538], [0.395, 6.516, 22.576], [8.504, 4.768, 24.59], [9.593, 3.609, 16.048], [7.059, 8.267, 23.068], [1.813, 4.764, 23.059], [9.643, 1.228, 20.626], [6.435, 3.109, 16.712], [8.082, 8.182, 19.191], [3.676, 6.328, 19.701], [4.395, 10.015, 24.165], [4.312, 8.446, 20.761], [6.503, 2.548, 18.684], [8.884, 6.229, 19.602], [5.422, 6.66, 20.401], [1.812, 1.266, 23.058], [9.648, 6.516, 24.162], [1.558, 8.169, 20.957], [5.692, 4.765, 24.535], [7.734, 2.975, 15.192], [4.396, 6.514, 24.165], [5.647, 3.015, 22.58], [8.225, 1.271, 19.158], [7.808, 4.51, 17.26], [6.46, 6.997, 18.785], [3.25, 8.266, 24.586], [4.177, 9.917, 18.728], [0.443, 1.267, 24.53], [6.86, 1.253, 20.867], [9.015, 3.348, 19.608], [1.631, 9.925, 19.083], [0.352, 2.926, 20.355], [2.923, 10.016, 22.775], [8.172, 10.017, 22.778], [5.691, 8.266, 24.54], [8.115, 0.904, 12.23], [0.047, 5.099, 17.218], [0.48, 1.136, 13.65], [1.633, 6.141, 15.444], [1.675, 8.798, 15.397], [2.984, 9.524, 14.648], [8.282, 9.852, 15.14], [8.771, 1.897, 17.297], [8.672, 7.863, 17.152], [9.51, 8.295, 20.736], [4.358, 9.635, 15.805], [2.906, 3.045, 17.158], [0.952, 7.1, 18.756], [6.701, 10.048, 18.666], [7.921, 4.765, 19.1], [1.62, 6.124, 17.275], [8.465, 8.083, 15.419], [3.317, 1.296, 17.229], [9.912, 7.341, 14.551], [1.437, 2.51, 18.67], [8.25, 1.121, 15.628], [2.877, 7.462, 17.345], [9.974, 1.734, 15.042], [5.296, 10.378, 17.271], [1.589, 3.178, 16.051], [2.254, 0.586, 14.181]]}, "structure_after_r2SCAN": {"cell_angstrom": [10.5, 10.5, 30.0], "elements": "O O O Si O Si Si Si Si O O O Si O O Si O O Si O Si O O Si O Si O Si O Si O O O O O Si O O Si O Si O O O O O O Si O O O O O O O Si O Si Si Si Si O Si O O O O O Si O O O O Hf O Hf Hf O O O O O O O O O Hf Hf O O O Hf O Hf O O O O Hf O Hf O O O Hf O Hf Hf O O O O Hf Hf Hf O Hf Hf O Hf O O O Hf Hf Hf O O O Hf O Hf O O O O O O O O Hf O O O O O Ga O O Mo O O O O O Mo O O Ga Mo Mo O O O Ga O O Ga O O", "tags": "10100111100101111100001100001000111111010101001000010001111010110101010022122122122221112121112222212211211121221221111211112212122111212111122211111111111111111111111111", "positions_angstrom": [[3.572, 8.349, 13.239], [8.64, 5.703, 7.689], [2.216, 9.755, 9.126], [5.654, 4.928, 6.88], [6.681, 10.021, 8.989], [6.17, 1.043, 9.235], [0.608, 6.024, 14.32], [1.143, 6.389, 11.44], [1.543, 4.755, 9.391], [6.353, 4.644, 8.326], [8.553, 8.902, 7.571], [10.125, 5.737, 11.529], [1.719, 0.686, 8.67], [8.174, 3.574, 12.168], [7.612, 6.176, 11.944], [9.118, 10.114, 11.757], [4.796, 1.023, 10.061], [0.798, 2.471, 12.534], [2.967, 1.622, 6.101], [2.766, 3.223, 5.79], [8.082, 9.222, 9.068], [2.188, 3.916, 8.159], [7.667, 7.857, 9.899], [1.58, 2.472, 11.163], [8.873, 7.211, 5.542], [7.969, 4.474, 8.536], [9.904, 9.843, 5.53], [2.728, 4.519, 6.744], [1.318, 7.806, 10.64], [0.227, 0.651, 6.071], [0.451, 7.987, 6.912], [4.494, 1.259, 5.608], [10.245, 4.683, 14.526], [9.108, 10.005, 10.097], [8.499, 4.591, 9.981], [2.528, 8.296, 9.6], [1.367, 1.296, 10.091], [5.935, 8.238, 11.981], [8.563, 2.838, 6.148], [3.195, 2.406, 11.565], [8.208, 5.837, 6.119], [7.221, 1.991, 10.064], [2.876, 1.287, 7.695], [5.821, 2.203, 12.225], [8.455, 3.114, 7.762], [5.592, 3.574, 6.014], [1.482, 6.384, 13.013], [9.53, 8.482, 6.358], [0.432, 0.506, 7.687], [6.58, 5.996, 6.071], [1.726, 0.815, 5.409], [2.3, 5.509, 10.642], [4.114, 5.325, 7.005], [0.811, 6.047, 8.698], [7.326, 1.817, 5.733], [7.395, 7.723, 11.504], [4.387, 10.469, 12.279], [4.509, 1.456, 11.582], [4.458, 8.861, 11.938], [1.43, 6.865, 7.446], [7.382, 2.215, 11.692], [1.761, 5.754, 6.295], [8.655, 5.008, 11.505], [0.826, 3.632, 10.273], [8.563, 4.352, 5.463], [10.508, 10.241, 12.532], [5.712, 1.647, 7.847], [3.855, 8.35, 10.533], [5.797, 2.002, 6.276], [8.44, 8.708, 12.27], [2.737, 7.598, 8.076], [9.898, 2.016, 5.767], [8.356, 2.847, 22.786], [9.83, 9.846, 24.17], [7.177, 7.254, 14.914], [9.832, 2.846, 24.17], [1.993, 8.096, 23.067], [7.073, 8.215, 20.933], [0.626, 4.594, 24.538], [3.106, 6.346, 22.782], [6.505, 0.969, 16.38], [5.827, 6.348, 22.588], [8.685, 1.097, 24.599], [3.434, 4.596, 24.596], [8.354, 6.349, 22.786], [9.409, 9.792, 18.945], [5.647, 2.642, 20.371], [3.045, 0.912, 19.328], [0.625, 8.097, 24.541], [4.516, 0.933, 20.75], [5.826, 9.846, 22.589], [5.747, 9.827, 20.445], [1.276, 4.603, 20.867], [0.367, 6.418, 20.531], [0.58, 2.845, 22.582], [5.874, 1.096, 24.545], [3.108, 2.846, 22.782], [8.686, 8.098, 24.599], [4.58, 2.845, 24.172], [4.642, 3.406, 16.34], [7.243, 1.097, 23.074], [3.433, 1.097, 24.596], [4.139, 2.784, 19.081], [2.857, 4.685, 17.884], [7.245, 4.597, 23.072], [1.817, 1.121, 20.964], [3.078, 7.999, 19.292], [0.343, 9.783, 20.44], [0.577, 9.845, 22.583], [6.694, 4.548, 20.571], [0.578, 6.346, 22.584], [8.686, 4.599, 24.598], [9.79, 3.503, 16.083], [7.241, 8.097, 23.076], [1.995, 4.594, 23.067], [9.854, 1.058, 20.628], [6.608, 2.98, 16.735], [8.289, 8.013, 19.21], [3.87, 6.153, 19.735], [4.577, 9.846, 24.173], [4.514, 8.295, 20.742], [6.749, 2.425, 18.712], [9.101, 6.063, 19.592], [5.616, 6.497, 20.416], [1.994, 1.096, 23.066], [9.83, 6.346, 24.17], [1.759, 7.992, 20.963], [5.875, 4.595, 24.543], [7.907, 2.84, 15.225], [4.578, 6.345, 24.173], [5.829, 2.845, 22.588], [8.446, 1.11, 19.162], [8.014, 4.359, 17.283], [6.651, 6.845, 18.805], [3.432, 8.096, 24.594], [4.395, 9.773, 18.709], [0.625, 1.097, 24.538], [7.062, 1.09, 20.875], [9.236, 3.195, 19.635], [1.85, 9.758, 19.099], [0.563, 2.762, 20.376], [3.105, 9.846, 22.783], [8.354, 9.847, 22.786], [5.873, 8.096, 24.548], [8.174, 0.893, 12.215], [0.257, 4.962, 17.236], [0.612, 1.069, 13.629], [1.8, 6.06, 15.438], [1.882, 8.725, 15.498], [3.135, 9.467, 14.676], [8.43, 9.776, 15.114], [9.008, 1.742, 17.322], [8.767, 7.768, 17.126], [9.721, 8.117, 20.747], [4.573, 9.562, 15.76], [3.085, 2.876, 17.134], [1.174, 6.941, 18.755], [6.912, 9.902, 18.679], [8.132, 4.592, 19.121], [1.842, 5.974, 17.268], [8.598, 8.011, 15.394], [3.407, 1.111, 17.194], [10.068, 7.275, 14.568], [1.652, 2.38, 18.695], [8.452, 1.022, 15.646], [3.128, 7.294, 17.358], [10.159, 1.632, 15.061], [5.504, 10.218, 17.264], [1.756, 3.058, 16.046], [2.367, 0.498, 14.18]]}, "run_times": ["melt and quench of 2 cells with the learned potential PET-MAD, 64 runs (170 atoms): 2,516 to 6,238 s each on 4 vCPUs (AMD EPYC, Intel Xeon).", "r²SCAN relaxation, 128 runs (170 atoms): 104 to 777 s each on 16 vCPUs (AMD EPYC, Intel Xeon).", "HSE06 single point, 4 runs (170 atoms): 717 to 987 s each on 16 vCPUs (AMD EPYC, Intel Xeon)."]}